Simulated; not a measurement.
{"formula": "BaMnF5", "space_group": "P2_12_12_1", "property": "infrared spectrum", "method": {"name": "r²SCAN+U (U = 1.7 eV on Mn), from the harmonic vibrations at Γ and the Born charges, with those charges from Berry phases, and with the electronic permittivity in HSE06", "program": "dft", "known_error": "In our tests of r²SCAN on 200 measured infrared and Raman lines of 41 crystals, half of the frequencies were within 1.6% and nine in ten within 7%, soft ones worst, but no intensity was compared with a measurement; none of those tests was on a magnet."}, "notes": ["In our tests HSE06's electronic permittivity was 5% below the measured one in MnO, and 7 to 25% below PBEsol+U's in four oxides.", "By symmetry, the optical modes are 21A, seen in Raman spectra alone; and 20B1 + 20B2 + 20B3, seen in both Raman and infrared spectra.", "Only a few kinds of bond are examined in naming a mode's motion, so it may also stretch others.", "The lines are at their harmonic, transverse frequencies. Stability away from Γ wasn't calculated. Intensities are areas, averaged over directions and for a mole of the formula as it's written. A relative one has the largest as 100, and is null where symmetry forbids the line. Brackets give the direction of the field that is absorbed. Only the main shares of the kinetic energy are given.", "The remaining notes are on the crystal's structure and ground state.", "In our tests on five chlorides and bromides, the gap in r²SCAN with a U was up to 1.5 eV too narrow. We have tested no fluoride, whose gap may be several eV too narrow.", "r²SCAN+U can choose the wrong magnetic order, or give one to a crystal that really has none."], "caution": "Some of these results are doubtful; see the notes after them.", "structure": {"cell": {"a": 4.836, "b": 5.82, "c": 14.148}, "sites": [["Ba", "4a", 0.2362, 0.1301, 0.1617], ["Mn", "4a", 0.1568, 0.114, 0.4159], ["F", "4a", -0.0012, 0.8857, 0.4874], ["F", "4a", 0.0533, 0.8755, 0.003], ["F", "4a", 0.1463, 0.615, 0.1651], ["F", "4a", 0.1942, 0.1293, 0.8226], ["F", "4a", 0.2047, 0.6465, 0.8416]], "relaxed_in": "r²SCAN+U (U = 1.7 eV on Mn)", "starting_structure": "a measured one from the Crystallography Open Database"}, "values": {"infrared_active_lines": 60, "strongest_line_cm-1": 590, "its_intensity_km_per_mol": 231, "total_intensity_km_per_mol": 1770, "highest_polar_longitudinal_frequency_cm-1": 659, "lines": [{"frequency_cm-1": 33, "symmetry": "A", "relative_intensity": null, "raman_active": true, "kinetic_energy": "Ba 42%, F 35%, Mn 23%"}, {"frequency_cm-1": 46, "symmetry": "A", "relative_intensity": null, "raman_active": true, "kinetic_energy": "Ba 64%, F 25%"}, {"frequency_cm-1": 50, "symmetry": "B1 (∥ c)", "relative_intensity": 0, "raman_active": true, "kinetic_energy": "Ba 79%, F 17%"}, {"frequency_cm-1": 60, "symmetry": "B2 (∥ b)", "relative_intensity": 0, "raman_active": true, "kinetic_energy": "Ba 66%, F 28%"}, {"frequency_cm-1": 60, "symmetry": "B1 (∥ c)", "relative_intensity": 0, "raman_active": true, "kinetic_energy": "Ba 41%, F 34%, Mn 25%"}, {"frequency_cm-1": 79, "symmetry": "A", "relative_intensity": null, "raman_active": true, "kinetic_energy": "Ba 50%, F 46%"}, {"frequency_cm-1": 81, "symmetry": "B3 (∥ a)", "relative_intensity": 0, "raman_active": true, "kinetic_energy": "Ba 63%, F 24%"}, {"frequency_cm-1": 88, "symmetry": "B3 (∥ a)", "relative_intensity": 20, "raman_active": true, "kinetic_energy": "Ba 47%, F 39%"}, {"frequency_cm-1": 92, "symmetry": "B2 (∥ b)", "relative_intensity": 1, "raman_active": true, "kinetic_energy": "Ba 86%"}, {"frequency_cm-1": 92, "symmetry": "A", "relative_intensity": null, "raman_active": true, "kinetic_energy": "F 67%, Ba 26%"}, {"frequency_cm-1": 99, "symmetry": "B3 (∥ a)", "relative_intensity": 3, "raman_active": true, "kinetic_energy": "Ba 63%, F 31%"}, {"frequency_cm-1": 103, "symmetry": "A", "relative_intensity": null, "raman_active": true, "kinetic_energy": "Ba 53%, F 31%, Mn 16%"}, {"frequency_cm-1": 106, "symmetry": "B2 (∥ b)", "relative_intensity": 42, "raman_active": true, "kinetic_energy": "Ba 47%, F 39%"}, {"frequency_cm-1": 107, "symmetry": "B1 (∥ c)", "relative_intensity": 7, "raman_active": true, "kinetic_energy": "F 46%, Ba 45%"}, {"frequency_cm-1": 107, "symmetry": "B3 (∥ a)", "relative_intensity": 5, "raman_active": true, "kinetic_energy": "F 81%"}, {"frequency_cm-1": 109, "symmetry": "B2 (∥ b)", "relative_intensity": 0, "raman_active": true, "kinetic_energy": "F 62%, Ba 30%"}, {"frequency_cm-1": 110, "symmetry": "A", "relative_intensity": null, "raman_active": true, "kinetic_energy": "F 76%, Ba 24%"}, {"frequency_cm-1": 112, "symmetry": "B1 (∥ c)", "relative_intensity": 13, "raman_active": true, "kinetic_energy": "F 62%, Ba 25%"}, {"frequency_cm-1": 118, "symmetry": "B3 (∥ a)", "relative_intensity": 0, "raman_active": true, "kinetic_energy": "F 72%, Ba 19%"}, {"frequency_cm-1": 120, "symmetry": "B1 (∥ c)", "relative_intensity": 16, "raman_active": true, "kinetic_energy": "F 66%, Ba 27%"}, {"frequency_cm-1": 122, "symmetry": "A", "relative_intensity": null, "raman_active": true, "kinetic_energy": "F 53%, Ba 31%, Mn 16%"}, {"frequency_cm-1": 125, "symmetry": "B3 (∥ a)", "relative_intensity": 8, "raman_active": true, "kinetic_energy": "F 70%, Ba 29%"}, {"frequency_cm-1": 125, "symmetry": "B2 (∥ b)", "relative_intensity": 3, "raman_active": true, "kinetic_energy": "F 57%, Mn 34%"}, {"frequency_cm-1": 129, "symmetry": "B2 (∥ b)", "relative_intensity": 0, "raman_active": true, "kinetic_energy": "F 95%"}, {"frequency_cm-1": 133, "symmetry": "B1 (∥ c)", "relative_intensity": 4, "raman_active": true, "kinetic_energy": "F 80%, Ba 16%"}, {"frequency_cm-1": 148, "symmetry": "B1 (∥ c)", "relative_intensity": 18, "raman_active": true, "kinetic_energy": "F 78%, Ba 16%"}, {"frequency_cm-1": 158, "symmetry": "B3 (∥ a)", "relative_intensity": 0, "raman_active": true, "kinetic_energy": "F 82%, Mn 17%"}, {"frequency_cm-1": 160, "symmetry": "B2 (∥ b)", "relative_intensity": 7, "raman_active": true, "kinetic_energy": "F 89%"}, {"frequency_cm-1": 163, "symmetry": "B3 (∥ a)", "relative_intensity": 7, "raman_active": true, "kinetic_energy": "F 76%, Mn 15%"}, {"frequency_cm-1": 165, "symmetry": "A", "relative_intensity": null, "raman_active": true, "kinetic_energy": "F 75%, Mn 20%"}, {"frequency_cm-1": 168, "symmetry": "B2 (∥ b)", "relative_intensity": 0, "raman_active": true, "kinetic_energy": "F 74%, Mn 23%"}, {"frequency_cm-1": 174, "symmetry": "A", "relative_intensity": null, "raman_active": true, "kinetic_energy": "F 92%"}, {"frequency_cm-1": 174, "symmetry": "B1 (∥ c)", "relative_intensity": 0, "raman_active": true, "kinetic_energy": "F 86%"}, {"frequency_cm-1": 199, "symmetry": "B1 (∥ c)", "relative_intensity": 2, "raman_active": true, "kinetic_energy": "F 98%"}, {"frequency_cm-1": 206, "symmetry": "B2 (∥ b)", "relative_intensity": 3, "raman_active": true, "kinetic_energy": "F 99%"}, {"frequency_cm-1": 213, "symmetry": "B3 (∥ a)", "relative_intensity": 0, "raman_active": true, "kinetic_energy": "F 92%"}, {"frequency_cm-1": 214, "symmetry": "A", "relative_intensity": null, "raman_active": true, "kinetic_energy": "F 87%"}, {"frequency_cm-1": 217, "symmetry": "A", "relative_intensity": null, "raman_active": true, "kinetic_energy": "F 95%"}, {"frequency_cm-1": 222, "symmetry": "B3 (∥ a)", "relative_intensity": 0, "raman_active": true, "kinetic_energy": "F 84%"}, {"frequency_cm-1": 228, "symmetry": "B2 (∥ b)", "relative_intensity": 7, "raman_active": true, "kinetic_energy": "F 97%"}, {"frequency_cm-1": 230, "symmetry": "A", "relative_intensity": null, "raman_active": true, "kinetic_energy": "F 90%"}, {"frequency_cm-1": 236, "symmetry": "B1 (∥ c)", "relative_intensity": 1, "raman_active": true, "kinetic_energy": "F 95%"}, {"frequency_cm-1": 244, "symmetry": "B3 (∥ a)", "relative_intensity": 34, "raman_active": true, "kinetic_energy": "F 70%, Mn 28%"}, {"frequency_cm-1": 246, "symmetry": "B2 (∥ b)", "relative_intensity": 2, "raman_active": true, "kinetic_energy": "F 99%"}, {"frequency_cm-1": 255, "symmetry": "A", "relative_intensity": null, "raman_active": true, "kinetic_energy": "F 84%, Mn 16%"}, {"frequency_cm-1": 257, "symmetry": "B1 (∥ c)", "relative_intensity": 0, "raman_active": true, "kinetic_energy": "F 92%"}, {"frequency_cm-1": 261, "symmetry": "B1 (∥ c)", "relative_intensity": 17, "raman_active": true, "kinetic_energy": "F 64%, Mn 35%"}, {"frequency_cm-1": 262, "symmetry": "B2 (∥ b)", "relative_intensity": 0, "raman_active": true, "kinetic_energy": "F 74%, Mn 24%"}, {"frequency_cm-1": 264, "symmetry": "B3 (∥ a)", "relative_intensity": 4, "raman_active": true, "kinetic_energy": "F 95%"}, {"frequency_cm-1": 275, "symmetry": "A", "relative_intensity": null, "raman_active": true, "kinetic_energy": "F 80%, Mn 19%"}, {"frequency_cm-1": 283, "symmetry": "B3 (∥ a)", "relative_intensity": 7, "raman_active": true, "kinetic_energy": "F 81%, Mn 17%"}, {"frequency_cm-1": 284, "symmetry": "B1 (∥ c)", "relative_intensity": 42, "raman_active": true, "kinetic_energy": "F 71%, Mn 29%"}, {"frequency_cm-1": 290, "symmetry": "B2 (∥ b)", "relative_intensity": 10, "raman_active": true, "kinetic_energy": "F 78%, Mn 21%"}, {"frequency_cm-1": 302, "symmetry": "A", "relative_intensity": null, "raman_active": true, "kinetic_energy": "F 94%"}, {"frequency_cm-1": 305, "symmetry": "B2 (∥ b)", "relative_intensity": 14, "raman_active": true, "kinetic_energy": "F 84%, Mn 16%"}, {"frequency_cm-1": 306, "symmetry": "B3 (∥ a)", "relative_intensity": 0, "raman_active": true, "kinetic_energy": "F 92%"}, {"frequency_cm-1": 310, "symmetry": "B1 (∥ c)", "relative_intensity": 4, "raman_active": true, "kinetic_energy": "F 82%, Mn 17%"}, {"frequency_cm-1": 318, "symmetry": "A", "relative_intensity": null, "raman_active": true, "kinetic_energy": "F 75%, Mn 25%"}, {"frequency_cm-1": 325, "symmetry": "B1 (∥ c)", "relative_intensity": 3, "raman_active": true, "kinetic_energy": "F 93%"}, {"frequency_cm-1": 329, "symmetry": "B3 (∥ a)", "relative_intensity": 3, "raman_active": true, "kinetic_energy": "F 84%"}, {"frequency_cm-1": 333, "symmetry": "B2 (∥ b)", "relative_intensity": 0, "raman_active": true, "kinetic_energy": "F 91%"}, {"frequency_cm-1": 356, "symmetry": "A", "relative_intensity": null, "raman_active": true, "kinetic_energy": "F 79%, Mn 21%", "motion": "stretches Mn–F"}, {"frequency_cm-1": 359, "symmetry": "B2 (∥ b)", "relative_intensity": 50, "raman_active": true, "kinetic_energy": "F 80%, Mn 20%", "motion": "stretches Mn–F"}, {"frequency_cm-1": 370, "symmetry": "B1 (∥ c)", "relative_intensity": 14, "raman_active": true, "kinetic_energy": "F 86%", "motion": "stretches Mn–F"}, {"frequency_cm-1": 378, "symmetry": "B3 (∥ a)", "relative_intensity": 24, "raman_active": true, "kinetic_energy": "F 79%, Mn 20%", "motion": "stretches Mn–F"}, {"frequency_cm-1": 382, "symmetry": "B2 (∥ b)", "relative_intensity": 12, "raman_active": true, "kinetic_energy": "F 95%", "motion": "stretches Mn–F"}, {"frequency_cm-1": 383, "symmetry": "A", "relative_intensity": null, "raman_active": true, "kinetic_energy": "F 99%", "motion": "stretches Mn–F"}, {"frequency_cm-1": 392, "symmetry": "B1 (∥ c)", "relative_intensity": 0, "raman_active": true, "kinetic_energy": "F 99%", "motion": "stretches Mn–F"}, {"frequency_cm-1": 394, "symmetry": "B3 (∥ a)", "relative_intensity": 0, "raman_active": true, "kinetic_energy": "F 99%", "motion": "stretches Mn–F"}, {"frequency_cm-1": 511, "symmetry": "A", "relative_intensity": null, "raman_active": true, "kinetic_energy": "F 90%", "motion": "stretches Mn–F"}, {"frequency_cm-1": 512, "symmetry": "B3 (∥ a)", "relative_intensity": 40, "raman_active": true, "kinetic_energy": "F 93%", "motion": "stretches Mn–F"}, {"frequency_cm-1": 530, "symmetry": "B1 (∥ c)", "relative_intensity": 29, "raman_active": true, "kinetic_energy": "F 92%", "motion": "stretches Mn–F"}, {"frequency_cm-1": 542, "symmetry": "B2 (∥ b)", "relative_intensity": 0, "raman_active": true, "kinetic_energy": "F 99%", "motion": "stretches Mn–F"}, {"frequency_cm-1": 566, "symmetry": "B2 (∥ b)", "relative_intensity": 67, "raman_active": true, "kinetic_energy": "F 59%, Mn 41%", "motion": "stretches Mn–F"}, {"frequency_cm-1": 571, "symmetry": "B1 (∥ c)", "relative_intensity": 11, "raman_active": true, "kinetic_energy": "F 61%, Mn 39%", "motion": "stretches Mn–F"}, {"frequency_cm-1": 578, "symmetry": "A", "relative_intensity": null, "raman_active": true, "kinetic_energy": "F 68%, Mn 32%", "motion": "stretches Mn–F"}, {"frequency_cm-1": 580, "symmetry": "B3 (∥ a)", "relative_intensity": 86, "raman_active": true, "kinetic_energy": "F 66%, Mn 34%", "motion": "stretches Mn–F"}, {"frequency_cm-1": 590, "symmetry": "B1 (∥ c)", "relative_intensity": 100, "raman_active": true, "kinetic_energy": "F 64%, Mn 36%", "motion": "stretches Mn–F"}, {"frequency_cm-1": 599, "symmetry": "A", "relative_intensity": null, "raman_active": true, "kinetic_energy": "F 58%, Mn 42%", "motion": "stretches Mn–F"}, {"frequency_cm-1": 600, "symmetry": "B3 (∥ a)", "relative_intensity": 0, "raman_active": true, "kinetic_energy": "F 57%, Mn 43%", "motion": "stretches Mn–F"}, {"frequency_cm-1": 642, "symmetry": "B2 (∥ b)", "relative_intensity": 23, "raman_active": true, "kinetic_energy": "F 59%, Mn 41%", "motion": "stretches Mn–F"}]}, "ground_state": {"method": "r²SCAN+U", "program": "dft", "energy_above_hull_meV_per_atom": 0, "magnetic_order": "ferromagnetic", "kind_of_order_is_decided_in_this_method": false}, "notes_on_the_results": {"notes": ["The second strongest line, at 580 cm⁻¹, is 86% as strong as the strongest, so a small error could make them change places.", "The Born charges, as means over directions and each element's atoms, are 2.73 for Ba, 2.98 for Mn and −1.14 for F. A line's dipole needn't follow from the mean Born charges, since their principal values run from −1.78 to −0.62 for F.", "The remaining notes are on the crystal's structure and ground state.", "The magnetic order is undecided, since the lowest states are too close to rank with confidence.", "The gap depends on the order: in r²SCAN+U and on the same k-points, another state, with opposed spins and no net moment, has a gap that is 0.11 eV wider."]}, "run_times": {"this_property": ["r²SCAN+U finite-difference Γ-point phonons with their ground state (28 atoms, 40 k-points, spin-polarised): 30 min on 16 vCPUs (AMD EPYC).", "r²SCAN+U single point with Berry-phase polarisation, 43 runs (28 atoms, 60 k-points, spin-polarised): 2.3 to 3.5 min each on 16 vCPUs (AMD EPYC), summing to 2.1 h.", "HSE06 single point (28 atoms, 12 k-points, spin-polarised): 4.3 min on 16 vCPUs (AMD EPYC).", "HSE06 DFPT permittivity and Born charges with their ground state (28 atoms, 12 k-points, spin-polarised): 18 min on 32 vCPUs (AMD EPYC).", "Together these used 53 vCPU-hours."]}}